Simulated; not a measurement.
{"formula": "La2MgTiO6", "space_group": "R-3", "property": "Bader charges", "method": {"name": "r²SCAN, with Bader's analysis of the density", "program": "our DFT code", "known_error": "In our tests on over 100 crystals, our DFT code's and VASP's mean charges of an element differed by 0.01 e in the median, and by about 0.3 e at most, in perchlorates, where our DFT code's match a calculation with all the electrons."}, "notes": ["A Bader charge is not an oxidation state: in a salt it's usually smaller, and in an alloy it also counts how the atoms share the space.", "Our own script averages the atoms' charges, and gives any maximum of the density on a bond between two like atoms of a non-metal or metalloid to those atoms.", "The remaining notes are on the crystal's structure and ground state.", "In a wide-gap oxide of Ti, V, Nb, Ta, Mo or W, the gap in r²SCAN is typically 0 to 15% below the measured edge of absorption, by our tests."], "values": {"mean_charges_e": {"La": 2.14, "Mg": 1.75, "Ti": 2.32, "O": -1.39}, "mean_basin_volumes_Å3": {"La": 17.6, "Mg": 4.3, "Ti": 6.6, "O": 12.5}}, "structure": {"cell": {"a": 5.591, "c": 13.459}, "sites": [["La", "6c", 0, 0, 0.2499], ["Mg", "3a", 0, 0, 0], ["Ti", "3b", 0, 0, 0.5], ["O", "18f", 0.0101, 0.4348, 0.2487]], "relaxed_in": "r²SCAN", "starting_structure": "a calculated one from the Open Quantum Materials Database"}, "ground_state": {"method": "r²SCAN", "program": "our DFT code", "energy_above_hull_meV_per_atom": 6, "magnetic_order": "none"}, "notes_on_the_results": {"notes": ["The remaining notes are on the crystal's structure and ground state.", "The crystal lies 6 meV per atom above another structure of this formula, a measured one (COD 1521493) in space group P2_1/c."]}, "run_times": {"this_property": ["Our DFT code, r²SCAN single point with Bader charges (10 atoms, 7×7×7 k-mesh): 17 s on 4 vCPUs (AMD EPYC)."]}}